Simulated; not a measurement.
{"series": "Core levels of the products of the adsorption of AlMe3 on Ru(0001)", "what_changes": "how the surface is ended", "about": "These values are gathered from the members' own records, and the series may have further members that aren't given here. A pair of members is compared in the methods that have both. The methods disagree on it if two put it in opposite orders, each by more than any stated margin, and it's otherwise too close to tell if one is within that margin. Signs are counted likewise. A percentage is null where the mean size is within the margin. Agreement between methods doesn't show that they're right.", "quantities": [{"quantity": "Al 2p3/2 binding energy from the Fermi level, in eV", "methods_and_checks": ["Plane-wave PAW DFT in VASP 6.6.1, as the difference of total energies with and without a core hole, corrected on a surface for the hole's periodic images. Each functional takes the same structure, which r²SCAN+rVV10 in our DFT code relaxed, mostly from a learned potential's proposal. Each element's binding energies are tied to one measured line, so the functionals' agreement on their size shows little, and it's their changes between members that test them. The runs have a frozen core, and on our test molecules r²SCAN's 2p shifts of Al, Si, P and S were on average 6 to 7% larger than all-electron PySCF's, by up to 0.6 eV, and some metals' were off by as large a share or more. A small shift whose initial- and final-state parts nearly cancel can be off by a larger one. A member with unlike atoms of an element gives the sort that its note names. Unless the quantity names an element, that atom can be of another element from one member to the next, as the one that binds comes first. Outside metals each face has its own zero, its vacuum level, so a change of binding energy between faces includes that of their potentials, and spectra wouldn't show it as it stands. Members can differ in their site and coverage, and their own records have the known errors."], "members": [{"member": "bare Ru(0001)", "note": "2p3/2 of Al in CH3Al, bonded to C, and to 3 Ru of the surface; its sort is unchecked against measurements", "r²SCAN": 72.16, "RPBE": 72.24, "PBEsol": 72.28}, {"member": "Ru(0001), with a quarter layer of O in hcp hollows (2×2)", "note": "2p3/2 of Al in C2H6Al, bonded to 2 C, and to O and 2 Ru of the surface; its sort is unchecked against measurements", "r²SCAN": 72.85, "RPBE": 72.89, "PBEsol": 72.82}], "agreement": {"margin": 0.1, "all methods": {"on_each_member's_sign": {"agree": 2, "disagree": 0}, "on_each_pair's_order": {"agree": 1, "disagree": 0}}, "RPBE against r²SCAN": {"on_each_member's_sign": {"agree": 2, "disagree": 0}, "on_each_pair's_order": {"agree": 1, "disagree": 0}, "mean_difference": 0.06, "mean_absolute_difference_as_percent_of_the_mean_size": 0.1, "mean_absolute_difference_in_changes_between_members_as_percent_of_their_mean_size": 5.8}, "PBEsol against r²SCAN": {"on_each_member's_sign": {"agree": 2, "disagree": 0}, "on_each_pair's_order": {"agree": 1, "disagree": 0}, "mean_difference": 0.045, "mean_absolute_difference_as_percent_of_the_mean_size": 0.1, "mean_absolute_difference_in_changes_between_members_as_percent_of_their_mean_size": 21.7}}}, {"quantity": "shift from free AlMe3's Al bonded to 3 C, in eV", "methods_and_checks": ["Plane-wave PAW DFT in VASP 6.6.1, as the difference of total energies with and without a core hole, corrected on a surface for the hole's periodic images. Each functional takes the same structure, which r²SCAN+rVV10 in our DFT code relaxed, mostly from a learned potential's proposal. Each element's binding energies are tied to one measured line, so the functionals' agreement on their size shows little, and it's their changes between members that test them. The runs have a frozen core, and on our test molecules r²SCAN's 2p shifts of Al, Si, P and S were on average 6 to 7% larger than all-electron PySCF's, by up to 0.6 eV, and some metals' were off by as large a share or more. A small shift whose initial- and final-state parts nearly cancel can be off by a larger one. A member with unlike atoms of an element gives the sort that its note names. Unless the quantity names an element, that atom can be of another element from one member to the next, as the one that binds comes first. Outside metals each face has its own zero, its vacuum level, so a change of binding energy between faces includes that of their potentials, and spectra wouldn't show it as it stands. Members can differ in their site and coverage, and their own records have the known errors."], "members": [{"member": "bare Ru(0001)", "note": "2p3/2 of Al in CH3Al, bonded to C, and to 3 Ru of the surface; counted from free AlMe3's Al bonded to 3 C; its sort is unchecked against measurements", "r²SCAN": -2.13, "RPBE": -2.17, "PBEsol": -1.86}, {"member": "Ru(0001), with a quarter layer of O in hcp hollows (2×2)", "note": "2p3/2 of Al in C2H6Al, bonded to 2 C, and to O and 2 Ru of the surface; counted from free AlMe3's Al bonded to 3 C; its sort is unchecked against measurements", "r²SCAN": -1.28, "RPBE": -1.37, "PBEsol": -1.19}], "agreement": {"margin": 0.1, "all methods": {"on_each_member's_sign": {"agree": 2, "disagree": 0}, "on_each_pair's_order": {"agree": 1, "disagree": 0}}, "RPBE against r²SCAN": {"on_each_member's_sign": {"agree": 2, "disagree": 0}, "on_each_pair's_order": {"agree": 1, "disagree": 0}, "mean_difference": -0.065, "mean_absolute_difference_as_percent_of_the_mean_size": 3.8, "mean_absolute_difference_in_changes_between_members_as_percent_of_their_mean_size": 5.9}, "PBEsol against r²SCAN": {"on_each_member's_sign": {"agree": 2, "disagree": 0}, "on_each_pair's_order": {"agree": 1, "disagree": 0}, "mean_difference": 0.18, "mean_absolute_difference_as_percent_of_the_mean_size": 10.6, "mean_absolute_difference_in_changes_between_members_as_percent_of_their_mean_size": 21.2}}}, {"quantity": "C 1s binding energy from the Fermi level, in eV", "methods_and_checks": ["Plane-wave PAW DFT in VASP 6.6.1, as the difference of total energies with and without a core hole, corrected on a surface for the hole's periodic images. Each functional takes the same structure, which r²SCAN+rVV10 in our DFT code relaxed, mostly from a learned potential's proposal. Each element's binding energies are tied to one measured line, so the functionals' agreement on their size shows little, and it's their changes between members that test them. The runs have a frozen core, and on our test molecules r²SCAN's 2p shifts of Al, Si, P and S were on average 6 to 7% larger than all-electron PySCF's, by up to 0.6 eV, and some metals' were off by as large a share or more. A small shift whose initial- and final-state parts nearly cancel can be off by a larger one. A member with unlike atoms of an element gives the sort that its note names. Unless the quantity names an element, that atom can be of another element from one member to the next, as the one that binds comes first. Outside metals each face has its own zero, its vacuum level, so a change of binding energy between faces includes that of their potentials, and spectra wouldn't show it as it stands. Members can differ in their site and coverage, and their own records have the known errors."], "members": [{"member": "bare Ru(0001)", "note": "1s of C in CH3, bonded to 3 H, and to 3 Ru of the surface; its sort is unchecked against measurements", "r²SCAN": 284.18, "RPBE": 284.25, "PBEsol": 284.3}, {"member": "Ru(0001), with a quarter layer of O in hcp hollows (2×2)", "note": "1s of C in CH3, bonded to 3 H, and to 3 Ru of the surface; its sort is unchecked against measurements", "r²SCAN": 283.84, "RPBE": 283.93, "PBEsol": 284.0}], "agreement": {"margin": 0.1, "all methods": {"on_each_member's_sign": {"agree": 2, "disagree": 0}, "on_each_pair's_order": {"agree": 1, "disagree": 0}}, "RPBE against r²SCAN": {"on_each_member's_sign": {"agree": 2, "disagree": 0}, "on_each_pair's_order": {"agree": 1, "disagree": 0}, "mean_difference": 0.08, "mean_absolute_difference_as_percent_of_the_mean_size": 0.0, "mean_absolute_difference_in_changes_between_members_as_percent_of_their_mean_size": 5.9}, "PBEsol against r²SCAN": {"on_each_member's_sign": {"agree": 2, "disagree": 0}, "on_each_pair's_order": {"agree": 1, "disagree": 0}, "mean_difference": 0.14, "mean_absolute_difference_as_percent_of_the_mean_size": 0.0, "mean_absolute_difference_in_changes_between_members_as_percent_of_their_mean_size": 11.8}}}, {"quantity": "shift from free AlMe3's C bonded to 3 H and Al, in eV", "methods_and_checks": ["Plane-wave PAW DFT in VASP 6.6.1, as the difference of total energies with and without a core hole, corrected on a surface for the hole's periodic images. Each functional takes the same structure, which r²SCAN+rVV10 in our DFT code relaxed, mostly from a learned potential's proposal. Each element's binding energies are tied to one measured line, so the functionals' agreement on their size shows little, and it's their changes between members that test them. The runs have a frozen core, and on our test molecules r²SCAN's 2p shifts of Al, Si, P and S were on average 6 to 7% larger than all-electron PySCF's, by up to 0.6 eV, and some metals' were off by as large a share or more. A small shift whose initial- and final-state parts nearly cancel can be off by a larger one. A member with unlike atoms of an element gives the sort that its note names. Unless the quantity names an element, that atom can be of another element from one member to the next, as the one that binds comes first. Outside metals each face has its own zero, its vacuum level, so a change of binding energy between faces includes that of their potentials, and spectra wouldn't show it as it stands. Members can differ in their site and coverage, and their own records have the known errors."], "members": [{"member": "bare Ru(0001)", "note": "1s of C in CH3, bonded to 3 H, and to 3 Ru of the surface; counted from free AlMe3's C bonded to 3 H and Al; its sort is unchecked against measurements", "r²SCAN": -0.23, "RPBE": -0.32, "PBEsol": -0.07}, {"member": "Ru(0001), with a quarter layer of O in hcp hollows (2×2)", "note": "1s of C in CH3, bonded to 3 H, and to 3 Ru of the surface; counted from free AlMe3's C bonded to 3 H and Al; its sort is unchecked against measurements", "r²SCAN": -0.4, "RPBE": -0.49, "PBEsol": -0.24}], "agreement": {"margin": 0.1, "all methods": {"on_each_member's_sign": {"agree": 1, "disagree": 0, "too_close_to_tell": 1}, "on_each_pair's_order": {"agree": 1, "disagree": 0}}, "RPBE against r²SCAN": {"on_each_member's_sign": {"agree": 2, "disagree": 0}, "on_each_pair's_order": {"agree": 1, "disagree": 0}, "mean_difference": -0.09, "mean_absolute_difference_as_percent_of_the_mean_size": 28.6, "mean_absolute_difference_in_changes_between_members_as_percent_of_their_mean_size": 0.0}, "PBEsol against r²SCAN": {"on_each_member's_sign": {"agree": 1, "disagree": 0, "too_close_to_tell": 1}, "on_each_pair's_order": {"agree": 1, "disagree": 0}, "mean_difference": 0.16, "mean_absolute_difference_as_percent_of_the_mean_size": 50.8, "mean_absolute_difference_in_changes_between_members_as_percent_of_their_mean_size": 0.0}}}, {"quantity": "shift from the substrate's own line, of a surface atom that the species has changed, in eV", "methods_and_checks": ["Plane-wave PAW DFT in VASP 6.6.1, as the difference of total energies with and without a core hole, corrected on a surface for the hole's periodic images. Each functional takes the same structure, which r²SCAN+rVV10 in our DFT code relaxed, mostly from a learned potential's proposal. Each element's binding energies are tied to one measured line, so the functionals' agreement on their size shows little, and it's their changes between members that test them. The runs have a frozen core, and on our test molecules r²SCAN's 2p shifts of Al, Si, P and S were on average 6 to 7% larger than all-electron PySCF's, by up to 0.6 eV, and some metals' were off by as large a share or more. A small shift whose initial- and final-state parts nearly cancel can be off by a larger one. A member with unlike atoms of an element gives the sort that its note names. Unless the quantity names an element, that atom can be of another element from one member to the next, as the one that binds comes first. Outside metals each face has its own zero, its vacuum level, so a change of binding energy between faces includes that of their potentials, and spectra wouldn't show it as it stands. Members can differ in their site and coverage, and their own records have the known errors."], "members": [{"member": "bare Ru(0001)", "note": "3d5/2 of surface Ru bonded to 9 Ru, and to C of the species; its sort is unchecked against measurements", "r²SCAN": -0.26, "RPBE": -0.25, "PBEsol": -0.23}, {"member": "Ru(0001), with a quarter layer of O in hcp hollows (2×2)", "note": "3d5/2 of surface Ru bonded to O and 9 Ru, and to C of the species; its sort is unchecked against measurements", "r²SCAN": 0.11, "RPBE": 0.1, "PBEsol": 0.1}], "agreement": {"margin": 0.1, "all methods": {"on_each_member's_sign": {"agree": 1, "disagree": 0, "too_close_to_tell": 1}, "on_each_pair's_order": {"agree": 1, "disagree": 0}}, "RPBE against r²SCAN": {"on_each_member's_sign": {"agree": 1, "disagree": 0, "too_close_to_tell": 1}, "on_each_pair's_order": {"agree": 1, "disagree": 0}, "mean_difference": 0.0, "mean_absolute_difference_as_percent_of_the_mean_size": 5.4, "mean_absolute_difference_in_changes_between_members_as_percent_of_their_mean_size": 5.4}, "PBEsol against r²SCAN": {"on_each_member's_sign": {"agree": 1, "disagree": 0, "too_close_to_tell": 1}, "on_each_pair's_order": {"agree": 1, "disagree": 0}, "mean_difference": 0.01, "mean_absolute_difference_as_percent_of_the_mean_size": 10.8, "mean_absolute_difference_in_changes_between_members_as_percent_of_their_mean_size": 10.8}}}]}